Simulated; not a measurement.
{"formula": "V6FeAl", "space_group": "Amm2", "property": "magnetic ordering temperature, exchange couplings and magnons", "method": {"name": "r²SCAN linear response, with a classical Monte Carlo", "program": "The DFT code and UppASD 6.0.2"}, "notes": ["The spins are turned slightly, with all the electrons free to relax, and the energy is mapped on E = −Σ J e·e over pairs of unit vectors, so a positive J favours parallel spins.", "The model leaves out anisotropy, which can hold a collinear order against a small gain.", "The Curie–Weiss temperature is much rougher than an ordering temperature, and can have the wrong sign where couplings compete.", "A coupling's neighbours are the number of such pairs that an atom of its first site has, on average.", "An element's sites are numbered as they come in the structure.", "The remaining notes are on the crystal's structure and ground state.", "r²SCAN puts the magnetic metals Cr, Fe and Co too low in energy beside many of their compounds, so one that has been made can seem unstable, most of all where that element is among its competing phases.", "r²SCAN can give a metal moments that are too large, or that the real one lacks, and can choose the wrong order."], "caution": "The crystal's structure or ground state is in some doubt; see the notes after the results.", "values": {"curie_temperature_K": null, "mean_field_temperature_K": null, "curie_weiss_temperature_K": -1260, "model_keeps_the_order": false, "magnon_bandwidth_meV": null, "mean_spins_with_what_they_induce_μB": {"V1": 0.65, "V2": 0.48, "V3": 0.6, "V4": 0.67, "Fe": 1.67}, "chief_couplings": [{"pair": "V2–V3", "distance_Å": 2.52, "neighbours": 4, "spins": "opposed", "J_meV": -10.0}, {"pair": "V4–Fe", "distance_Å": 2.56, "neighbours": 2, "spins": "opposed", "J_meV": -34.4}, {"pair": "V3–Fe", "distance_Å": 2.56, "neighbours": 1, "spins": "opposed", "J_meV": -31.1}, {"pair": "V3–Fe", "distance_Å": 2.61, "neighbours": 1, "spins": "opposed", "J_meV": -28.0}, {"pair": "V1–V4", "distance_Å": 2.57, "neighbours": 4, "spins": "opposed", "J_meV": -12.7}, {"pair": "V2–V4", "distance_Å": 2.59, "neighbours": 2, "spins": "opposed", "J_meV": -13.9}, {"pair": "V2–V4", "distance_Å": 2.59, "neighbours": 2, "spins": "opposed", "J_meV": -8.6}, {"pair": "V1–V3", "distance_Å": 2.59, "neighbours": 2, "spins": "opposed", "J_meV": -12.7}, {"pair": "V1–V3", "distance_Å": 2.59, "neighbours": 2, "spins": "opposed", "J_meV": -9.1}, {"pair": "Fe–Fe", "distance_Å": 4.19, "neighbours": 2, "spins": "parallel", "J_meV": -21.5}]}, "structure": {"cell": {"a": 4.189, "b": 5.926, "c": 8.476}, "sites": [["V", "2a", 0, 0, 0], ["V", "2b", 0.5, 0, 0.2589], ["V", "4d", 0, 0.2357, 0.2565], ["V", "4e", 0.5, 0.2483, 0.5099], ["Fe", "2a", 0, 0, 0.5171], ["Al", "2b", 0.5, 0, 0.7633]], "relaxed_in": "r²SCAN", "starting_structure": "a calculated one from the Alexandria database"}, "ground_state": {"method": "r²SCAN", "program": "dft", "energy_above_hull_meV_per_atom": 86, "magnetic_order": "ferrimagnetic", "kind_of_order_is_decided_in_this_method": false}, "notes_on_the_results": {"notes": ["In this calculation it is a metal.", "All of one atom's couplings add up to: V1 +69.2, V2 +56.3, V3 +36.8, V4 +58.9, Fe +207 meV. In such a sum each counts as positive where it favours this order. The model fades them out between 12 and 24 Å, and each sum is of the faded ones, though the chief couplings are given whole. Couplings that aren't listed change these sums markedly. In the model, parallel spins lie 169 meV per spin above this order, with the structure held.", "Cooled in UppASD, the model ends in a spiral or canted state, 1.5 meV per spin below this order. That gain is 3.8% of the cooled state's energy. In that state the V3–Fe pairs at 2.56 Å that are opposed in this order have a mean cosine of −0.72, and the V3–Fe pairs at 2.61 Å that are opposed in this order have a mean cosine of −0.70.", "In a classical Monte Carlo (UppASD) the cooled state orders at 164 K, against 386 K in mean field. Since that state isn't the collinear order that was calculated, neither of its temperatures is given as a value. Couplings from small turns may not hold so far from the calculated order, so they suggest only that turning some spins would lower it. Pairs with the small moments of V1, V2, V3 and V4 carry 93% of the couplings. Such moments change their size as they turn, which the model leaves out, so the temperatures are rough. In a ferrimagnet the Curie–Weiss temperature describes only the susceptibility far above the transition, and says little about the transition itself.", "The response is on a k-mesh of 1,000 points, with a smearing of 0.1 eV.", "A metal's distant couplings converge slowly. In our test on 142 metals of up to 16 atoms, by the force theorem, a k-mesh 1.5 times as fine, with the couplings faded out by 36 Å, changed the mean-field temperature by a median 1%. It changed those stiffnesses and magnon speeds that we would give as values by a median 3%, and one in ten by over 14%, and it reversed the order's stability against small turns in 9 of the metals.", "The remaining notes are on the crystal's structure and ground state.", "Another structure of this formula, one from OQMD in space group Pm-3, lies 37 meV per atom below the crystal.", "The magnetic order is undecided, since the lowest states are too close to rank with confidence."]}, "run_times": {"this_property": ["r²SCAN single point (8 atoms, 160 k-points, spin-polarised, light settings): 12 s on 4 vCPUs (AMD EPYC).", "r²SCAN single point with exchange couplings (8 atoms, 1,000 k-points, spin-polarised): 18 min on 8 vCPUs (Intel Xeon).", "UppASD, classical Heisenberg Monte Carlo temperature scan with the model's ground state (7 spins and 13,531 couplings per cell, supercells of some thousands of spins): 17 min on 4 vCPUs (AMD EPYC).", "Together these used 3.6 vCPU-hours."]}}